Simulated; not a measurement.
{"formula": "CuMg2GaSe4", "space_group": "I-42m", "property": "point defect", "of": {"defect": "N on Se's site"}, "method": {"name": "DD-RSH-CAM supercell at one k-point, with the atoms held where r²SCAN left them after a search in PBEsol, and corrected for its size", "program": "VASP 6.6.1, with our DFT code for the band gap and the permittivities, and pydefect 0.10.1 for the correction", "known_error": "Four deep acceptors' levels were 0.4 to 1.2 eV deeper than measured."}, "notes": ["Charges from +1 to −1 were calculated, in a supercell of 48 atoms whose images lie 10.8 Å apart. There, at one mean-value k-point, away from Γ, VASP relaxed nine defect structures with PBEsol, and then, with r²SCAN, the best at each charge that the defect held. A relaxation stops, often at its first step in the second functional, once it is predicted to gain under 4 meV more in the first or 8 meV in the second, and that gain is counted. One that runs out of steps may have up to 50 meV left. The size correction (after Kumagai and Oba) uses a static permittivity of 8.4 to 8.6 by axis.", "Only the nearest neighbours are listed, so longer bonds may be left out.", "The remaining notes are on the crystal's structure and ground state.", "r²SCAN puts Cu's and Ag's filled d levels too high, so such a compound's gap is typically 0.6 to 1.1 eV too narrow, and can close."], "structure": {"cell": {"a": 5.779, "c": 11.509}, "sites": [["Cu", "2a", 0, 0, 0], ["Mg", "4d", 0, 0.5, 0.25], ["Ga", "2b", 0, 0, 0.5], ["Se", "8i", 0.2481, 0.2481, 0.3837]], "relaxed_in": "r²SCAN", "starting_structure": "a calculated one, made by putting other elements into a structure from the Materials Project or the Crystallography Open Database and relaxing it with the learned potential PET-OMat"}, "values": {"host_band_gap_eV": 3.05, "stable_charges": [0, -1], "further_charges_may_be_stable": true, "transition_levels": [{"charges": "0/-1", "above_valence_band_eV": 1.74, "below_conduction_band_eV": 1.3}]}, "ground_state": {"method": "r²SCAN", "program": "our DFT code", "energy_above_hull_meV_per_atom": 30, "magnetic_order": "none"}, "notes_on_the_results": {"notes": ["VASP then ran DD-RSH-CAM on three of the defect's structures and on the perfect cell, with the atoms held. Those are the states that were stable in r²SCAN or might become so, and the hybrid hasn't tested any other charge. The valence-band top is the perfect cell's highest level, moved by r²SCAN's step from its k-point to the true top, and the gap of 3.0 eV is DD-RSH-CAM's by our DFT code. DD-RSH-CAM's share of exact exchange falls from 100% at short range to 16% at long range, which is the inverse of the crystal's electronic permittivity, and is half way between at 0.4 Å. In our tests DD-RSH-CAM gives Cu₂O its measured gap, but makes those of CuCl, CuBr and CuI 0.5 to 0.8 eV too wide.", "As the Fermi level rises through the gap, the defect's charge goes from 0 to −1. (0/−1) lies 1.74 eV above the valence-band top and 1.30 eV below the conduction-band bottom. No positive state was found to be stable in the gap (but no starting structure put a second hole into the first one's distortion).", "Counting from the valence-band top, the study from r²SCAN's energies, in HSE06's gap of 2.2 eV, has (0/−1) at 0.68 eV. That puts (0/−1) 1.54 eV below HSE06's conduction-band bottom. That study's energy at a charge of 0 isn't plain r²SCAN's, whose self-interaction tends to spread a carrier. The trapped hole's energy is taken from its orbital, as calculated in the same structure without that carrier.", "At a charge of −1, it has 1 Ga at 1.89 Å, 1 Cu at 1.99 Å and 2 Mg at 2.03 Å, where Se had 1 Ga at 2.43 Å, 1 Cu at 2.46 Å and 2 Mg at 2.56 Å. At a charge of 0, with one unpaired electron and 90% of the atoms' spin on one Cu, it has 1 Cu at 1.92 Å, 1 Ga at 1.94 Å and 2 Mg at 2.08 Å, where Se had 1 Ga at 2.43 Å, 1 Cu at 2.46 Å and 2 Mg at 2.56 Å, and one Cu atom has moved 0.8 Å towards the defect's site.", "With self-interaction taken out, the study in r²SCAN traps a hole 0.68 eV from the valence-band top, at a charge of 0. Methods can differ by half an eV or more on such a carrier, even on one structure."]}, "run_times": {"this_property": ["Our DFT code, r²SCAN DFPT permittivity and Born charges with their ground state (8 atoms, 147 k-points, further k-points of its own for the field's response): 74 s on 4 vCPUs (AMD EPYC 9R45).", "Our DFT code, RPA@r²SCAN dielectric matrix at one q-point with its ground state (8 atoms, 4 k-points, 802 empty bands, 150 eV screening cutoff): 15 s on 16 vCPUs (AMD EPYC).", "Our DFT code, DD-RSH-CAM single point (8 atoms, 75 k-points): 42 s on 16 vCPUs (AMD EPYC).", "Our DFT code, DD-RSH-CAM's screened stand-in single point with band energies (8 atoms, 75 k-points, bands at 2 k-points): 60 s on 16 vCPUs (AMD EPYC).", "Our DFT code, r²SCAN single point (8 atoms, 75 k-points): 12 s on 4 vCPUs (Intel Xeon Platinum 8488C).", "Our DFT code, HSE06 single point with band energies (8 atoms, 75 k-points, bands at 2 k-points): 62 s on 16 vCPUs (AMD EPYC).", "Our DFT code, r²SCAN single point with band energies (8 atoms, 5×5×5 k-mesh, bands at 4 k-points): 7 s on 4 vCPUs (Intel Xeon 6975P-C).", "Our DFT code, r²SCAN DFPT Γ-point phonons, permittivity and Born charges with their ground state (8 atoms, 147 k-points, further k-points of its own for the field's response): 2.2 min on 4 vCPUs (Intel Xeon 6975P-C).", "pydefect, finite-size charge corrections, 13 runs: 2 to 3 s each on 4 vCPUs (AMD EPYC), summing to 28 s.", "Its runs, timed or not, include those on the perfect crystal, and the semilocal search for the defect's structures."]}}